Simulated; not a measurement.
{"formula": "BaCeCl4", "space_group": "C2/c", "property": "orbital make-up of the electronic states", "method": {"name": "r²SCAN+U (U = 1 eV on Ce), with Löwdin's projections of the states", "program": "dft", "known_error": "We haven't tested it with a U on an f shell, and without a U another choice of orbitals often changes a share by 10 to 60% of itself, and typically moves a centre by 0.1 eV, or by 0.3 for an early metal's d and 0.7 for a metal's p."}, "notes": ["The DFT code projects the states on free atoms' orbitals, made orthogonal by Löwdin's method, and our own script averages over energy, so counts and shares are approximate.", "A shell's centre is the mean energy of the middle 80% of its filled states, over all its element's atoms, and its marks are the means around their 10% and 90% points. Its count includes its share of the bonds, so a formally empty shell has one too.", "Energies are from the valence-band top, and states are counted down to −12 eV, or −17 for Ba 5p, Ce 5d and Cl 3p. A shell may have gaps between its marks, so its centre is a mean and needn't be a level. Weight in a distant band can pull a mark far out, and the centre too.", "The U lowers the filled states of the shell that it acts on and raises the empty ones, so these figures depend on its size.", "The shares of the highest filled and the lowest empty state are means over any states that are degenerate with them. Those within 0.3 eV can differ, since a flatter band nearby can outweigh that state.", "The rest of the states lies in shells that aren't named, such as most elements' outer s, or in no orbital, as between the atoms. Most metals' empty p shells aren't projected on, so their neighbours' counts and shares take in part of that weight.", "The empty d shell of Ba is projected on for the shares, and not for the counts.", "The d shells of Ba and Ce are wide enough to take in part of the neighbours' states, so their weight in the filled states can be too high.", "These states are calculated without spin–orbit coupling, which would split Ba 5p and Ce 4f.", "The remaining notes are on the crystal's structure and ground state.", "In our tests on UO₂, CeO₂ and CeF₃, the gap in r²SCAN+U was about 1 to 3 eV too narrow (against the measured gaps in Chen and Kaltsoyannis, J. Phys. Chem. C 126, 11426, 2022; Lukens et al., Chemical Science, 2023; and Itoh et al., Journal of Luminescence, 2009).", "r²SCAN+U can choose the wrong magnetic order, or give one to a crystal that really has none."], "caution": "The crystal's structure or ground state is in some doubt; see the notes after the results.", "values": {"filled_shells": {"Ba 5p": {"electrons_per_atom": 5.7, "centre_eV": -15.43, "lower_mark_eV": -15.6, "upper_mark_eV": -15.3}, "Ce 5d": {"electrons_per_atom": 1.5, "centre_eV": -4.19, "lower_mark_eV": -7.0, "upper_mark_eV": -0.5}, "Ce 4f": {"electrons_per_atom": 1.3, "centre_eV": -0.99, "lower_mark_eV": -2.2, "upper_mark_eV": -0.1}, "Cl 3p": {"electrons_per_atom": 5.6, "centre_eV": -6.1, "lower_mark_eV": -7.0, "upper_mark_eV": -5.4}}, "shares_within_0.3_eV_of_the_valence_band_top_percent": {"Ce 4f": 61, "Ce 5d": 33, "Cl 3p": 2, "Ba 5d": 1, "the rest": 2}, "shares_within_0.3_eV_of_the_conduction_band_bottom_percent": {"Ce 4f": 89, "Ce 5d": 9, "Cl 3p": 1, "the rest": 1}, "shares_of_the_highest_filled_state_percent": {"Ce 4f": 88, "Ce 5d": 10, "the rest": 1}, "shares_of_the_lowest_empty_state_percent": {"Ce 4f": 83, "Ce 5d": 14, "Ba 5d": 1, "Cl 3p": 1, "the rest": 2}}, "structure": {"cell": {"a": 9.414, "b": 13.418, "c": 6.877, "beta": 123.43}, "sites": [["Ba", "4e", 0, 0.1372, 0.25], ["Ce", "4e", 0, 0.5051, 0.25], ["Cl", "8f", 0.1134, 0.3281, 0.5724], ["Cl", "8f", 0.2041, 0.0583, 0.7693]], "relaxed_in": "r²SCAN+U (U = 1 eV on Ce)", "starting_structure": "a calculated one from the Alexandria database"}, "ground_state": {"method": "r²SCAN+U", "program": "dft", "energy_above_hull_meV_per_atom": 16, "magnetic_order": "antiferromagnetic", "kind_of_order_is_decided_in_this_method": false}, "notes_on_the_results": {"notes": ["The highest energy at which Ba 5p holds most of the states is −15.25 eV, and the next band begins 7.80 eV above that.", "The remaining notes are on the crystal's structure and ground state.", "One compound that might be among its lowest competing phases, Ba₈Ce₇Cl₃₄ (structure by analogy, space group I4/m, with 49 atoms in its primitive cell), went uncalculated, so the energy above the hull may be too low.", "The lowest calculated mixture of competing phases rests on the fitted energy of Ce, with which that metal's compounds are usually off by 0.1 eV for each of its atoms, and seldom by over 0.3. Alloys and other metal-rich compounds of Ce are left out in r²SCAN+U, and one of them might lower the mixture.", "The magnetic order is undecided, since the lowest states are too close to rank with confidence.", "The electrons with a U may settle in several states, and this is the lowest that a search found in this cell."]}, "run_times": {"this_property": ["r²SCAN+U single point with density of states, 2 runs (24 atoms, 4×4×4 k-mesh, 294-point k-mesh for the density of states, spin-polarised): 2.4 to 6.5 min each on 16 vCPUs.", "Of these, the runs added for the analysis of the shells (methods run: r²SCAN+U) used 1.7 vCPU-hours.", "Of these, the runs added for the analysis of the band edges (methods run: r²SCAN+U) used 38 vCPU-minutes.", "A calculation may also rest on runs that weren't added for it."]}}